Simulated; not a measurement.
{"formula": "Ba2ScSbO6", "space_group": "Fm-3m", "property": "point defect", "of": {"defect": "Sb on Sc's site"}, "method": {"name": "HSE06 supercell at one k-point, with the atoms held where r²SCAN left them after a search in PBEsol, and corrected for its size", "program": "VASP 6.6.1, with our DFT code for the band gap and the permittivities, and pydefect 0.10.1 for the correction"}, "notes": ["Charges from +2 to 0 were calculated, in a supercell of 60 atoms whose images lie 10.1 Å apart. There, at one mean-value k-point, away from Γ, VASP relaxed nine defect structures with PBEsol, and then, with r²SCAN, the best at each charge that the defect held. A relaxation stops, often at its first step in the second functional, once it is predicted to gain under 4 meV more in the first or 8 meV in the second, and that gain is counted. One that runs out of steps may have up to 50 meV left. The size correction (after Kumagai and Oba) uses a static permittivity of 20.", "VASP then ran HSE06 on three of the defect's structures and on the perfect cell, with the atoms held. Those are the states that were stable in r²SCAN or might become so, and the hybrid hasn't tested any other charge. The valence-band top is the perfect cell's highest level, moved by r²SCAN's step from its k-point to the true top, and the gap of 5.3 eV is HSE06's by our DFT code. These values leave out spin–orbit coupling, which hardly changes the ground state's gap.", "Only the nearest neighbours are listed, so longer bonds may be left out.", "The remaining notes are on the crystal's structure and ground state.", "The gap in r²SCAN is typically 20 to 30% too narrow, by our tests."], "caution": "Some of these results are doubtful; see the notes after them.", "values": {"host_band_gap_eV": 5.34, "stable_charges": [2, 0], "further_charges_may_be_stable": true, "transition_levels": [{"charges": "+2/0", "above_valence_band_eV": 2.9, "below_conduction_band_eV": 2.45}]}, "structure": {"cell": {"a": 8.221}, "sites": [["Ba", "8c", 0.25, 0.25, 0.25], ["Sc", "4a", 0, 0, 0], ["Sb", "4b", 0.5, 0.5, 0.5], ["O", "24e", 0.257, 0, 0]], "relaxed_in": "r²SCAN", "starting_structure": "a calculated one from the Materials Cloud three-dimensional crystals database, as copied in the data set Massive Atomic Diversity"}, "ground_state": {"method": "r²SCAN", "program": "our DFT code", "energy_above_hull_meV_per_atom": 0, "magnetic_order": "none"}, "notes_on_the_results": {"notes": ["As the Fermi level rises through the gap, the defect's charge goes from +2 to 0. (+2/0) lies 2.90 eV above the valence-band top and 2.45 eV below the conduction-band bottom. It takes more than one electron at once (negative U), and there the charge +1 lies 0.31 eV higher. No negative state was found to be stable in the gap.", "Counting from the valence-band top, the study from r²SCAN's energies, in the same gap, has (+2/0) at 2.96 eV.", "At a charge of +2, it has 6 O at 2.00 Å, where Sc had 6 O at 2.11 Å. At a charge of 0, it has 6 O at 2.18 Å, where Sc had 6 O at 2.11 Å.", "No run was made at a negative charge, since the search stops where PBEsol shows no level of the defect's own for more electrons, so such a state isn't ruled out.", "HSE06 often makes so wide a gap too narrow, by a few tenths of an eV or, in the widest, by over 2 eV, so levels may lie further from one edge or both than is given, and one just inside the true gap may be missed."], "on_the_method": {"known_error": "This sort of defect wasn't checked systematically, but donors' levels deeper than 0.1 eV were 0.3 eV from measured ones on average, and anion vacancies' 0.5 eV."}}, "run_times": {"this_property": ["Our DFT code, HSE06 single point (10 atoms, 4×4×4 k-mesh): 12 s on 16 vCPUs (Intel Xeon).", "Our DFT code, r²SCAN single point with band energies (10 atoms, 5×5×5 k-mesh, bands at 4 k-points): 8 s on 4 vCPUs (Intel Xeon).", "Our DFT code, r²SCAN DFPT Γ-point phonons, permittivity and Born charges with their ground state (10 atoms, 4×4×4 k-mesh, further k-points of its own for the field's response): 37 s on 4 vCPUs (AMD EPYC).", "pydefect, finite-size charge corrections, 9 runs: 2 to 3 s each on 4 vCPUs, summing to 20 s.", "Its runs, timed or not, include those on the perfect crystal, and the semilocal search for the defect's structures."]}}